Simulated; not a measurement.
{"formula": "RbTl3Br8", "space_group": "C2/m", "property": "spin–orbit splittings at the band edges", "method": {"name": "r²SCAN with spin–orbit coupling", "program": "dft", "known_error": "In our tests on 11 semiconductors with no atom heavier than tellurium, r²SCAN's split-off energies were typically 5% under the measured ones (in Carrier and Wei, arXiv:cond-mat/0403409), while its gaps are usually too narrow, and its spin splittings have had only one test against measurement (Sakano et al., arXiv:1205.3005)."}, "notes": ["The bands, and so the gap, were made self-consistent with spin–orbit coupling, with no atom moved.", "The crystal has an inversion, which with time reversal keeps every level twofold, so no band's spins are split.", "Coordinates of k are in the reciprocal axes of the conventional cell.", "The remaining notes are on the crystal's structure and ground state.", "The gap of a halide in r²SCAN+rVV10 is typically 25 to 35% too narrow, by our tests."], "caution": "The crystal's structure or ground state is in some doubt; see the notes after the results.", "values": {"r²SCAN_gap_without_the_coupling_eV": 2.06, "r²SCAN_gap_with_the_coupling_eV": 2.03, "valence_top_at": "zone-boundary point k = (0, 0, 0.5)", "conduction_bottom_at": "near k = (0.21, 0, 0.25)", "valence_spin_splitting_meV": 0, "valence_spin_splitting_coefficient_α_eV_Å": 0, "conduction_spin_splitting_meV": 0, "conduction_spin_splitting_coefficient_α_eV_Å": 0}, "structure": {"cell": {"a": 10.537, "b": 7.891, "c": 11.009, "beta": 91.38}, "sites": [["Rb", "2a", 0, 0, 0], ["Tl", "2c", 0, 0, 0.5], ["Tl", "4i", 0.4308, 0, 0.7443], ["Br", "4i", 0.3152, 0, 0.5353], ["Br", "4i", 0.3242, 0, 0.9533], ["Br", "8j", 0.0778, 0.2336, 0.7461]], "relaxed_in": "r²SCAN+rVV10", "starting_structure": "a calculated one from the Alexandria database"}, "ground_state": {"method": "r²SCAN+rVV10", "program": "dft", "energy_above_hull_meV_per_atom": 36, "magnetic_order": "none"}, "notes_on_the_results": {"notes": ["Without the coupling, neither edge is a threefold level that lies clear of the other bands, so no split-off energy is given.", "The remaining notes are on the crystal's structure and ground state.", "The crystal's relaxation moved far from the starting structure."]}, "run_times": {"this_property": ["r²SCAN single point, 2 runs (12 atoms): 14 s (18 k-points) and 28 s (96 k-points) on 4 vCPUs (Intel Xeon).", "r²SCAN single point with band energies (12 atoms, 18 k-points, bands at 43 k-points): 7 s on 16 vCPUs (AMD EPYC).", "r²SCAN single point with band energies (12 atoms, 18 k-points, bands at 16 k-points): 18 s on 4 vCPUs (Intel Xeon).", "r²SCAN+SOC single point with band energies (12 atoms, 18 k-points, with a search for the band edges over many further k-points): 14 s on 16 vCPUs (AMD EPYC).", "Together these used 9.6 vCPU-minutes."]}}